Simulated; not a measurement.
{"material": "amorphous C₅₁H₃₁Si₁₈ at 1.798 g/cm³", "nominal_atomic_percent": {"C": 51.0, "H": 31.0, "Si": 18.0}, "how_its_cells_were_made": "Learned potentials (NEPs) cooled 6 melts of about 129 atoms (starting temperature 3400 to 4000 K) at 7.4 to 32 K/ps, at the stated density. Of several coolings of each, the amorphous one of lowest energy was annealed by the learned potential PET-MAD. The amorphous ones were 3 from NEP89 and 3 from the NEP fitted to PBEsol. VASP, in r²SCAN+rVV10 without spin, then relaxed each glass's atoms at 0 K. Springs hindered gas molecules from forming while it was hot. The density is an input. So fast a quench leaves far more dangling bonds than a real film has, and the composition may really crystallise or unmix.", "cell": "Number 3 of 5. One cell's values scatter about the glass's.", "atoms_in_the_cell": {"C": 66, "H": 40, "Si": 23}, "structure": {"method": "A learned potential's quench, last relaxed in r²SCAN+rVV10 by our DFT code.", "cubic_cell_side_angstrom": 11.095, "positions_angstrom": {"C": [[1.87, 8.64, 4.69], [9.51, 0.24, 2.91], [6.19, 3.2, 5.18], [6.94, 3.97, 7.42], [1.35, 3.74, 8.39], [7.89, 4.28, 11.04], [10.57, 0.82, 3.62], [2.81, 9.94, 9.11], [4.67, 4.03, 6.95], [7.63, 1.63, 10.29], [6.55, 2.37, 4.1], [0.67, 2.56, 4.74], [5.66, 4.13, 7.96], [10.39, 1.75, 4.79], [5.49, 2.01, 3.15], [8.98, 2.17, 10.82], [8.19, 0.81, 3.05], [7.74, 5.62, 10.8], [1.26, 3.19, 5.99], [0.71, 8.76, 5.62], [4.89, 3.6, 5.58], [10.4, 3.18, 7.68], [5.39, 4.21, 9.49], [2.62, 0.12, 8.8], [3.28, 4.01, 7.14], [1.94, 7.72, 3.64], [6.61, 10.39, 6.45], [3.05, 9.52, 4.84], [5.87, 0.94, 2.27], [8.47, 6.11, 2.95], [8.96, 2.31, 4.87], [0.27, 1.97, 0.02], [3.0, 7.95, 2.72], [1.54, 0.86, 9.44], [1.69, 1.48, 4.16], [10.53, 6.71, 8.15], [3.63, 3.38, 4.95], [9.34, 7.39, 8.86], [2.62, 3.57, 5.96], [9.11, 3.54, 0.08], [9.87, 10.24, 2.04], [0.18, 9.99, 1.78], [8.23, 4.04, 8.1], [8.95, 9.35, 1.41], [6.15, 9.18, 5.58], [8.55, 3.11, 5.93], [9.53, 8.13, 0.85], [8.67, 4.87, 3.42], [2.65, 4.12, 8.37], [1.87, 5.55, 1.72], [7.92, 1.86, 3.99], [10.12, 1.4, 10.78], [1.2, 10.74, 2.34], [0.65, 3.29, 7.25], [2.64, 10.63, 1.85], [7.68, 1.1, 8.82], [10.44, 5.66, 0.34], [10.36, 4.16, 0.33], [3.24, 2.68, 1.69], [9.19, 3.42, 7.15], [1.48, 1.23, 10.74], [0.82, 0.61, 3.32], [7.11, 0.35, 2.23], [7.18, 3.48, 6.12], [0.41, 3.31, 0.41], [3.47, 0.82, 7.79]], "H": [[4.13, 0.79, 10.97], [10.09, 0.37, 10.44], [5.42, 7.58, 8.13], [10.42, 6.74, 7.07], [2.2, 9.43, 9.84], [0.23, 9.74, 5.47], [4.33, 7.11, 5.3], [7.89, 4.33, 3.93], [5.14, 0.55, 1.57], [2.86, 10.42, 5.44], [6.8, 8.32, 5.81], [3.89, 8.55, 7.16], [1.03, 8.73, 6.67], [8.52, 5.07, 8.32], [0.25, 9.31, 10.21], [7.35, 0.8, 10.95], [10.49, 1.13, 5.71], [0.53, 3.34, 3.97], [6.01, 0.19, 6.23], [8.73, 1.02, 8.5], [2.01, 0.91, 5.04], [10.63, 5.66, 8.43], [9.6, 4.32, 3.27], [11.06, 7.99, 5.44], [0.61, 5.38, 4.35], [4.08, 0.11, 7.23], [10.34, 3.26, 8.76], [2.87, 1.42, 7.1], [8.26, 3.54, 9.05], [6.36, 5.99, 4.59], [0.82, 3.77, 9.32], [7.23, 1.8, 8.11], [9.46, 8.48, 8.86], [3.56, 9.36, 8.6], [7.63, 10.67, 6.18], [2.63, 9.88, 1.04], [4.15, 1.53, 8.29], [0.37, 7.2, 8.41], [0.73, 1.15, 8.78], [8.4, 7.19, 8.34]], "Si": [[5.12, 7.7, 9.58], [5.38, 5.56, 1.68], [5.06, 3.22, 1.62], [6.42, 3.1, 10.7], [0.2, 8.67, 0.47], [2.96, 1.06, 0.76], [3.37, 6.61, 1.56], [6.12, 9.59, 10.36], [1.03, 6.49, 0.3], [3.75, 9.57, 3.09], [9.95, 6.67, 1.98], [3.51, 4.51, 9.94], [7.18, 9.78, 1.46], [6.69, 6.64, 3.29], [0.88, 6.25, 3.16], [2.14, 3.94, 0.84], [6.07, 8.95, 3.48], [6.84, 10.53, 8.47], [3.38, 2.32, 3.52], [9.14, 6.78, 10.64], [4.37, 8.52, 5.78], [3.12, 6.76, 10.3], [5.97, 5.79, 10.48]]}}, "density": {"method": "It's an input.", "g_per_cm3": 1.8}, "pressure": {"method": "The static pressure at that density, in r²SCAN+rVV10 by our DFT code.", "known_error": "It was within 1.5 GPa of VASP's in 19 films. It depends on the quench, and isn't a prediction of a deposited film's stress.", "gpa": 0.8}, "thermal_conductivity": {"method": "Calculated by the harmonic theory of Allen and Feldman, in r²SCAN+rVV10 without spin, by our plane-wave PAW DFT code. That relaxed the cell's atoms again at its volume, to 0.003 eV/Å, and found its force constants by perturbation theory, at 500 eV and the k-point (¼, ¼, ¼). They were interpolated to 4×4×4 wavevectors. The long-ranged forces of the Born charges are left out in this cell, where the filled and empty levels at that k-point, which may be a defect's, lie within 0.5 eV, and the levels there are smeared by 0.05 eV. A mode's diffusivity sums its couplings to the others by the heat flux, and we gave that sum's delta function a Gaussian's standard deviation of 2 meV, which is four spacings of the lower half of the modes. The modes have Bose–Einstein statistics, and the structure is frozen at every temperature. Anharmonicity, the long free paths of sound waves, any electrons' heat and a film's interfaces are left out.", "known_error": "It failed its check, and can read far too low. For 17 films of silicon nitride, silicon and carbon at room temperature, it gave a median 0.7 of the measured value, and 0.4 to 1.0 for eight in ten. It told them apart no better than one constant does. Hydrogenated silicon came out at a third of the measured value, and a bulk diamond-like carbon at under a tenth. Three carbon films read 0.8 to 1.5 at room temperature, and 0.4 to 0.9 at 100 K.", "at_300_k_w_per_m_k": 0.785, "along_x_y_and_z_at_300_k_w_per_m_k": [1.19, 0.57, 0.595], "by_temperature_w_per_m_k": {"100 K": 0.349, "150 K": 0.512, "200 K": 0.632, "250 K": 0.72, "300 K": 0.785, "400 K": 0.873, "500 K": 0.927, "600 K": 0.963}}, "notes_on_the_results": {"remarks": ["At this density 1 of the 6 melts ended with a large hole, or with no network that runs through the cell in all three directions, and is left out."]}, "run_times": ["r²SCAN+rVV10 relaxation, perturbation theory and Allen–Feldman sums in our DFT code (129 atoms): 671 s on 16 vCPUs (AMD EPYC)."]}